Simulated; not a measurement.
{"formula": "TiTaFe2Ir2Al2", "space_group": "P-4m2", "property": "altermagnetism and spin splitting", "method": {"name": "r²SCAN", "program": "dft", "known_error": "Its classing of a given order agreed with a second analysis for all 137 antiferromagnets in our tests, so it is as sure as the calculated order and structure."}, "notes": ["In the calculated order, spins are opposed in half of the Fe–Fe pairs at 4.24 Å and in half at 4.27 Å. The real crystal's pattern can be another.", "The values leave out spin–orbit coupling.", "The remaining notes are on the crystal's structure and ground state.", "r²SCAN puts the magnetic metals Cr, Fe and Co too low in energy beside many of their compounds, so one that has been made can seem unstable, most of all where that element is among its competing phases.", "r²SCAN can give a metal moments that are too large, or that the real one lacks, and can choose the wrong order."], "structure": {"cell": {"a": 4.306, "c": 5.944}, "sites": [["Ti", "1a", 0, 0, 0], ["Ta", "1c", 0.5, 0.5, 0.5], ["Fe", "2g", 0, 0.5, 0.2483], ["Ir", "2g", 0, 0.5, 0.7518], ["Al", "1b", 0.5, 0.5, 0], ["Al", "1d", 0, 0, 0.5]], "relaxed_in": "r²SCAN", "starting_structure": "a calculated one from the Open Quantum Materials Database"}, "values": {"is_altermagnet": false, "largest_spin_moment_within_a_sphere_μB": 1.47, "best_other_order_less_best_altermagnet_meV_per_magnetic_atom": -10}, "ground_state": {"method": "r²SCAN", "program": "dft", "energy_above_hull_meV_per_atom": 5, "magnetic_order": "antiferromagnetic"}, "notes_on_the_results": {"notes": ["It isn't an altermagnet, since a translation takes one spin's atoms to the other's, which makes the two spins' bands the same at every k-point. Of the orders that were searched, the best altermagnet lies 10 meV per Fe higher. The two oppose about the same shares of the near pairs of spins, so a list of orders by those shares may show them as one."]}}